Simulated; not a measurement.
{"formula": "MnNi3", "space_group": "Pm-3m", "property": "dilute substitutional solute", "of": {"solute": "Se"}, "method": {"name": "r²SCAN supercell, relaxed in a fixed cell and corrected for its strain", "program": "dft", "known_error": "In pure non-magnetic metals, plain r²SCAN missed 22 measured heats of solution by 0.13 eV on average and up to 0.5, 32 changes of volume by 0.6 Å³ and up to 3.8, with transition metals' the worst, and 18 bindings with a vacancy by 0.07 eV and up to 0.2, and all three heats at saturation were 0.3 to 0.7 eV too high; no compound was checked; no magnet was checked in this functional."}, "notes": ["One atom of Se took the place of one of Mn or Ni in a ferromagnetic supercell of 64 atoms that repeats every 10.0 Å, and the atoms were relaxed in the fixed cell. Each of two unlike sites was calculated.", "The remaining notes are on the crystal's structure and ground state.", "r²SCAN can give a metal moments that are too large, or that the real one lacks, and can choose the wrong order."], "values": {"replaces": "Mn", "heat_of_solution_from_its_element_eV": 0.25, "chemical_potential_of_the_replaced_atom_for_that_heat_from_its_element_eV": -0.81, "heat_of_solution_at_saturation_eV": 1.31, "change_of_volume_Å3_per_solute_atom": 2.0}, "structure": {"cell": {"a": 3.549}, "sites": [["Mn", "1a", 0, 0, 0], ["Ni", "3c", 0, 0.5, 0.5]], "relaxed_in": "r²SCAN", "starting_structure": "a measured one from the Crystallography Open Database"}, "ground_state": {"method": "r²SCAN", "program": "dft", "energy_above_hull_meV_per_atom": 0, "magnetic_order": "ferromagnetic"}, "notes_on_the_results": {"notes": ["Its heat of solution on Mn is 0.25 eV, counted from trigonal Se (space group P3_121). That is for the growth of the host that favours the solute most, with a chemical potential, counted from the element at 0 K, of −0.81 eV for Mn, in equilibrium with elemental Ni. The heat would be 0.26 eV on Ni, in the growth that favours each. So those differences needn't be site preferences. The Se prefers the site of Mn to that of Ni by 0.13 eV where the host is grown poorest in Mn, and the site of Ni to that of Mn by 0.32 eV where it is poorest in Ni. At saturation the heat on Mn is 1.31 eV, with chemical potentials, counted from the elements at 0 K, of −1.07 eV for Se and −0.81 eV for Mn, in equilibrium with elemental Ni and solid MnSe from the Materials Project. The higher the heat at saturation, the less dissolves.", "With the Se on Mn, relaxing moves the nearest atoms: 12 Ni by 0.02 Å outwards. The Se stays on the site, and as nearest neighbours has 12 Ni at 2.53 Å. By the cell's stress and the host's bulk modulus, each atom of Se would swell the crystal by 2.0 Å³, or 17% of a mean atom's volume. The Se has next to no moment. It changes the crystal's net moment by −3.97 μB.", "On Ni the Se would change the volume by +5.9 Å³, and has 8 Ni at 2.55 Å and 4 Mn at 2.58 Å.", "No site between the atoms was calculated. Each cell was relaxed again after the Se had been pushed 0.3 Å off its place, so that no symmetry could hold it. That gained no more than 0.02 eV. A lower form may still have been missed. Zero-point motion and the entropy of vibrations are left out."]}, "run_times": {"this_property": ["Choice of a supercell: 3 s on 16 vCPUs (AMD EPYC).", "r²SCAN single point (4 atoms, 3,456 k-points, spin-polarised): 11 s on 4 vCPUs (AMD EPYC).", "r²SCAN single point, 2 runs (4 atoms, 3,456 k-points, spin-polarised): 12 to 13 s each on 4 vCPUs (AMD EPYC).", "r²SCAN single point, 2 runs (64 atoms, 6×6×6 k-mesh, spin-polarised): 2.1 to 4.1 min each on 16 vCPUs (AMD EPYC).", "r²SCAN relaxation in a fixed cell, 6 runs (64 atoms, 3×3×3 k-mesh, spin-polarised): from 30 s (4 steps) to 5.2 min (5 steps) on 16 vCPUs (AMD EPYC), summing to 13 min.", "Together these used 5.0 vCPU-hours.", "Its runs, timed or not, include those on the perfect crystal, but not any shared ones behind its elements' energies and its competing phases."]}}